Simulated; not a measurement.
{"formula": "MgAgAu2", "space_group": "Fm-3m", "property": "relaxed structure and formation energy", "method": {"name": "r²SCAN", "program": "dft", "known_error": "On alloys and other crystals with few anions or none in our tests, it missed measured formation enthalpies by 0.05 eV per atom and volumes by 1.5% on average. Its competing phases and elements may have used any of our builds. Put on one zero, their energies agreed within 0.13 meV per atom in nine of ten, but about one magnetic run in fifty ended in another state."}, "notes": ["A learned potential took the relaxation's first steps, and DFT finished it. No distortion of lower symmetry was looked for, except any that an order of spins or orbitals brings, so the crystal may be unstable against one.", "The values with spin–orbit coupling rest on a further run, with no atom moved. All the others leave it out.", "The hull is built from a list of measured and predicted phases of these elements, in the same method. Most of those were relaxed by a learned potential and then loosely by DFT, which in a few left the potential's cell as it was.", "In our tests the cohesive energies of 22 transition metals missed by 0.4 eV per atom on average, and a compound carries its elements' errors in proportion.", "The states at the Fermi level are averaged over about 0.1 eV.", "The formation energy is relative to hcp Mg, fcc Ag and fcc Au.", "The relaxed crystal is itself among the listed phases, one from the Materials Project."], "caution": "Some of these results are doubtful; see the notes after them.", "structure": {"cell": {"a": 6.539}, "sites": [["Mg", "4a", 0, 0, 0], ["Ag", "4b", 0.5, 0.5, 0.5], ["Au", "8c", 0.25, 0.25, 0.25]], "relaxed_in": "r²SCAN", "before_relaxation": {"source": "a calculated one from the Alexandria database", "space_group": "Fm-3m", "cell": {"a": 6.61}, "sites": [["Mg", "4a", 0, 0, 0], ["Ag", "4b", 0.5, 0.5, 0.5], ["Au", "8c", 0.25, 0.25, 0.25]]}}, "values": {"formation_energy_eV_per_atom": -0.339, "energy_above_hull_meV_per_atom": 22, "cohesive_energy_eV_per_atom": 3.2, "band_gap_eV": 0.0, "states_at_fermi_level_per_eV_per_atom": 0.27, "unenhanced_sommerfeld_coefficient_mJ_per_K2_per_mol_of_atoms": 0.63, "density_g_per_cm3": 12.5, "volume_Å3_per_atom": 17.47, "magnetic_order": "none", "formation_energy_with_spin_orbit_eV_per_atom": -0.337, "band_gap_with_spin_orbit_eV": 0.0, "states_at_fermi_level_with_spin_orbit_per_eV_per_atom": 0.27, "dimensions_of_bonding": 3, "is_polar": false, "nearest_neighbours_Å": {"Ag–Au": 2.83, "Mg–Au": 2.83}, "neighbours": {"Mg": "8 Au at 2.83 Å and 6 Ag at 3.27 Å", "Ag": "8 Au at 2.83 Å and 6 Mg at 3.27 Å", "Au": "4 Mg at 2.83 Å, 4 Ag at 2.83 Å and 6 Au at 3.27 Å"}, "lowest_mixture_of_other_formulas": [{"formula": "Mg2Au3", "space_group": "I4/mmm", "share_of_atoms": 0.556, "formation_energy_eV_per_atom": -0.533, "structure_is_from": "Alexandria"}, {"formula": "Ag3Au", "space_group": "Pm-3m", "share_of_atoms": 0.333, "formation_energy_eV_per_atom": -0.059, "structure_is_from": "the Materials Project"}, {"formula": "MgAu3", "space_group": "Cmcm", "share_of_atoms": 0.111, "formation_energy_eV_per_atom": -0.408, "structure_is_from": "the Materials Project"}], "energy_above_that_mixture_meV_per_atom": 22}, "notes_on_the_results": {"notes": ["In a separate calculation of its elastic constants at 0 K, a strain lowered the structure's energy, so it came out mechanically unstable. These values are for it undistorted.", "Another structure of this formula, one from Alexandria in space group Pmmn, lies 20 meV per atom below the crystal. That structure has a formation energy of −0.360 eV per atom and 17.3 Å³ per atom, and is listed with 8 atoms in its primitive cell. On its own mesh of k-points, that structure's gap is zero in r²SCAN.", "No lower state came from starting with parallel spins."]}, "run_times": {"relaxation_and_ground_state": ["The learned potential PET-MAD, first guess at the structure, which DFT may not use (4 atoms): 12 s on 4 vCPUs (Intel Xeon).", "r²SCAN single point, 4 runs (4 atoms): from 6 s (8×8×8 k-mesh, light settings) to 11 s (8×8×8 k-mesh, spin-polarised, light settings) on 4 vCPUs (Intel Xeon), summing to 32 s.", "r²SCAN relaxation, 2 runs (4 atoms): 9 s (8×8×8 k-mesh, 5 steps) and 20 s (15×15×15 k-mesh, 4 steps) on 4 vCPUs (Intel Xeon).", "r²SCAN single point with band energies (4 atoms, 9×9×9 k-mesh, bands at 108 k-points): 8 s on 4 vCPUs (Intel Xeon).", "r²SCAN single point with density of states (4 atoms, 2,000 k-points): 12 s on 4 vCPUs (Intel Xeon).", "r²SCAN+SOC single point with density of states (4 atoms, 2,000 k-points): 14 s on 16 vCPUs (Intel Xeon).", "Together these used 9.9 vCPU-minutes."]}}